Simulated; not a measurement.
{"formula": "C12H12N2O5S", "space_group": "P-1", "property": "spin–orbit splittings at the band edges", "method": {"name": "r²SCAN with spin–orbit coupling", "program": "dft", "known_error": "In our tests on 11 semiconductors with no atom heavier than tellurium, r²SCAN's split-off energies were typically 5% under the measured ones (in Carrier and Wei, arXiv:cond-mat/0403409), while its gaps are usually too narrow, and its spin splittings have had only one test against measurement (Sakano et al., arXiv:1205.3005)."}, "notes": ["The bands, and so the gap, were made self-consistent with spin–orbit coupling, with no atom moved.", "The crystal has an inversion, which with time reversal keeps every level twofold, so no band's spins are split.", "Coordinates of k are in the reciprocal axes of the conventional cell."], "caution": "The crystal's structure or ground state is in some doubt; see the notes after the results.", "structure": {"cell": {"a": 5.556, "b": 10.484, "c": 10.557, "alpha": 89.35, "beta": 85.98, "gamma": 75.49}, "sites": [["C", "2i", 0.0986, 0.3356, 0.1181], ["C", "2i", 0.1031, 0.4901, 0.2848], ["C", "2i", 0.1081, 0.6397, 0.4421], ["C", "2i", 0.1185, 0.1235, 0.4299], ["C", "2i", 0.1199, 0.8007, 0.6013], ["C", "2i", 0.1351, 0.2838, 0.5857], ["C", "2i", 0.1431, 0.4385, 0.7441], ["C", "2i", 0.1458, 0.5934, 0.9073], ["C", "2i", 0.2206, 0.3756, 0.2122], ["C", "2i", 0.2309, 0.685, 0.5394], ["C", "2i", 0.246, 0.1649, 0.521], ["C", "2i", 0.2664, 0.4819, 0.8403], ["H", "2i", 0.1863, 0.25, 0.06], ["H", "2i", 0.1987, 0.0314, 0.3798], ["H", "2i", 0.2118, 0.8369, 0.6756], ["H", "2i", 0.2368, 0.6298, 0.9814], ["H", "2i", 0.2903, 1.0145, 0.8432], ["H", "2i", 0.3373, 0.0353, 0.1466], ["H", "2i", 0.4065, 0.3219, 0.2337], ["H", "2i", 0.426, 0.2711, 0.7001], ["H", "2i", 0.3898, 0.8833, 0.9156], ["H", "2i", 0.4123, 0.6248, 0.5613], ["H", "2i", 0.4284, 0.109, 0.5457], ["H", "2i", 0.4499, 0.4245, 0.8613], ["O", "2i", 0.0501, 0.1585, 0.8501], ["O", "2i", 0.1651, 0.0125, 0.1386], ["O", "2i", 0.3006, 0.8269, 0.2799], ["O", "2i", 0.3753, 0.7942, 0.0531], ["O", "2i", 0.4254, 0.9331, 0.84], ["N", "2i", 0.2207, 0.5296, 0.3777], ["N", "2i", 0.2507, 0.3286, 0.6765], ["S", "2i", 0.1988, 0.8616, 0.1553]], "relaxed_in": "r²SCAN+rVV10", "starting_structure": "a measured one from the Crystallography Open Database"}, "values": {"r²SCAN_gap_without_the_coupling_eV": 1.86, "r²SCAN_gap_with_the_coupling_eV": 1.86, "valence_top_at": "zone-boundary point k = (0.5, 0.5, 0.5)", "conduction_bottom_at": "zone-boundary point k = (0, 0, 0.5)", "valence_spin_splitting_meV": 0, "valence_spin_splitting_coefficient_α_eV_Å": 0, "conduction_spin_splitting_meV": 0, "conduction_spin_splitting_coefficient_α_eV_Å": 0}, "ground_state": {"method": "r²SCAN+rVV10", "program": "dft", "energy_above_hull_meV_per_atom": 194, "magnetic_order": "none"}, "notes_on_the_results": {"notes": ["Without the coupling, neither edge is a threefold level that lies clear of the other bands, so no split-off energy is given.", "The remaining notes are on the crystal's structure and ground state.", "Its volume ends 5% smaller than in the measured structure from which it began. The calculation leaves out thermal and zero-point expansion.", "In our tests on crystals of molecules, so narrow a gap in r²SCAN+rVV10 was typically 25 to 40% narrower than HSE06's, which may itself be too narrow."]}, "run_times": {"this_property": ["r²SCAN single point, 2 runs (64 atoms): 10 s (16 k-points) and 17 s (72 k-points) on 16 vCPUs.", "r²SCAN single point with band energies, 3 runs (64 atoms, 16 k-points): from 10 s (bands at 15 k-points) to 42 s (bands at 76 k-points) on 16 vCPUs, summing to 75 s.", "r²SCAN+SOC single point with band energies (64 atoms, 16 k-points, with a search for the band edges over many further k-points): 19 s on 16 vCPUs (AMD EPYC).", "Together these used 32 vCPU-minutes."]}}